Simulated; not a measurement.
{"formula": "Gd3Sn7", "space_group": "Cmmm", "property": "plasma frequency and Fermi velocity", "method": {"name": "r²SCAN", "program": "The DFT code and BoltzTraP2 26.3.1", "known_error": "In our tests on 28 metals, its plasma frequencies missed the measured ones by 13% in the median and were mostly too high, most of all in the magnets Fe and FeSn, at 1.7 and 2.6 times the measured."}, "notes": ["The sums over the Fermi surface are at 300 K, without spin–orbit coupling. The plasma frequency is Drude's, unscreened. All electrons are taken to have one mean free path λ, which isn't calculated. Correlations that make electrons heavier are left out.", "These are the figures of the magnetic order that is given, and can change much with that order.", "The remaining notes are on the crystal's structure and ground state.", "r²SCAN can choose the wrong magnetic order in a metal."], "caution": "Some of these results are doubtful; see the notes after them.", "values": {"plasma_frequency_eV": 3.61, "rms_fermi_velocity_1e5_m_per_s": 5.99, "resistivity_times_mean_free_path_1e-16_ohm_m2": 25.0, "lowest_plasma_frequency_eV": 2.41, "highest_plasma_frequency_eV": 4.29, "resistivity_times_mean_free_path_along_best_axis_1e-16_ohm_m2": 19.2, "resistivity_times_mean_free_path_along_worst_axis_1e-16_ohm_m2": 46.6}, "structure": {"cell": {"a": 4.4, "b": 26.92, "c": 4.454}, "sites": [["Gd", "2a", 0, 0, 0], ["Gd", "4j", 0, 0.3128, 0.5], ["Sn", "2c", 0.5, 0, 0.5], ["Sn", "4i", 0, 0.2133, 0], ["Sn", "4i", 0, 0.4039, 0], ["Sn", "4j", 0, 0.0948, 0.5]], "relaxed_in": "r²SCAN", "starting_structure": "a measured one from the Crystallography Open Database"}, "ground_state": {"method": "r²SCAN", "program": "dft", "energy_above_hull_meV_per_atom": 7, "magnetic_order": "antiferromagnetic"}, "notes_on_the_results": {"notes": ["The plasma frequency is 4.29 eV along a, 3.86 along c and 2.41 along b, with a root mean square of 3.61. On their own k-mesh, these sums have 0.37 states per eV and atom at the Fermi level.", "The resistivity times λ is 19.2 × 10⁻¹⁶ Ω m² along a, 21.6 along c and 46.6 along b, with a harmonic mean of 25.0.", "A check of the slopes at some points suggests that the interpolation makes the plasma frequency about 5% too low."]}, "run_times": {"this_property": ["r²SCAN single point with band energies, 31 runs (20 atoms, 240 k-points, spin-polarised): from 2.6 min (bands at 52 k-points) to 8.3 min (bands at 406 k-points) on 16 vCPUs (AMD EPYC), summing to 3.3 h.", "BoltzTraP2, band interpolation and Boltzmann transport, 5 runs (20 atoms, 18 bands): from 6 s (52 irreducible k-points) to 26 s (2,256 irreducible k-points) on 4 vCPUs, summing to 54 s.", "BoltzTraP2, band interpolation and Boltzmann transport (20 atoms, 18 bands, 6,090 irreducible k-points): 2.5 min on 32 vCPUs (AMD EPYC).", "Together these used 54 vCPU-hours."]}}